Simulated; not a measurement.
{"formula": "MgCo5(P2O7)4", "space_group": "P-1", "property": "band gap and magnetic moments under pressure", "method": {"name": "r²SCAN+U (U = 2.3 eV on Co), from cells of slightly less and more volume with the shape and atoms relaxed, at 0 K", "program": "dft", "known_error": "In our tests of r²SCAN on nine mostly stiff crystals without moments, the gap's dE/d ln V was on average 1.0 eV from the measured one and its dE/dP 7 meV per GPa, though a soft crystal's error per GPa can be many times that, and those tests say nothing of a magnet's slopes."}, "notes": ["The remaining notes are on the crystal's structure and ground state.", "In our tests on oxides, the gap in r²SCAN with a U missed measured ones by 0.5 eV on average, and was about as often too wide as too narrow.", "r²SCAN+U can choose the wrong magnetic order, or give one to a crystal that really has none."], "caution": "Some of these results are doubtful; see the notes after them.", "values": {"gap_slope_with_pressure_meV_per_GPa": null, "gap_slope_with_log_volume_eV": null, "least_direct_gap_slope_with_log_volume_eV": null, "log_moment_slope_with_log_volume": null, "hydrostatic_bulk_modulus_GPa": null}, "structure": {"cell": {"a": 7.479, "b": 7.859, "c": 9.741, "alpha": 75.47, "beta": 87.68, "gamma": 88.77}, "sites": [["Mg", "1a", 0, 0, 0], ["Co", "1f", 0.5, 0, 0.5], ["Co", "2i", 0.2274, 0.6758, 0.5688], ["Co", "2i", 0.3004, 0.5897, 0.1187], ["P", "2i", 0.1084, 0.3584, 0.8003], ["P", "2i", 0.1656, 0.3069, 0.5149], ["P", "2i", 0.3339, 0.8943, 0.235], ["P", "2i", 0.4476, 0.7714, 0.8185], ["O", "2i", 0.0106, 0.2727, 0.4236], ["O", "2i", 0.0634, 0.549, 0.1619], ["O", "2i", 0.0653, 0.2864, 0.6648], ["O", "2i", 0.1548, 0.2035, 0.9175], ["O", "2i", 0.1631, 0.9389, 0.1606], ["O", "2i", 0.2321, 0.4963, 0.4639], ["O", "2i", 0.2519, 0.4955, 0.7483], ["O", "2i", 0.2949, 0.7347, 0.93], ["O", "2i", 0.3084, 0.1718, 0.5223], ["O", "2i", 0.3216, 0.8693, 0.3965], ["O", "2i", 0.3809, 0.8081, 0.6665], ["O", "2i", 0.4035, 0.3642, 0.1508], ["O", "2i", 0.4276, 0.7322, 0.2005], ["O", "2i", 0.4755, 0.0459, 0.1723]], "relaxed_in": "r²SCAN+U (U = 2.3 eV on Co)", "starting_structure": "a calculated one from the Materials Project"}, "ground_state": {"method": "r²SCAN+U", "program": "dft", "energy_above_hull_meV_per_atom": 80, "band_gap_eV": 0.49, "magnetic_order": "antiferromagnetic", "kind_of_order_is_decided_in_this_method": false}, "notes_on_the_results": {"notes": ["Under pressure the structure rearranges, with atoms moving by up to 0.16 Å, so the numbers that follow may be far off, and don't count as results. With 2% less and more volume (steps of 0.02 in ln V), and the shape and atoms relaxed, in the same magnetic order, the pressure changes by +0.65 and −0.87 GPa, which is a bulk modulus of 37.8 GPa. Each 1% of volume changes a by 0.47%, b by 0.29% and c by 0.35%, and the angles too. The r²SCAN+U gap changes by −42 meV when squeezed and by +72 meV when stretched. Those make no single slope. The squeezed side alone gives a dE/d ln V of 2.12 eV and the stretched side 3.59, and neither counts as a result. The least direct gap changes by −43 meV when squeezed and by +71 meV when stretched. Those make no single slope. The squeezed side alone gives a dE/d ln V of 2.13 eV and the stretched side 3.57, and neither counts as a result. The integral of the spin density's size, which is 0.45 μB per atom, changes by −0.04% when squeezed and by 0.00% when stretched, so d ln m/d ln V is 0.01.", "The remaining notes are on the crystal's structure and ground state.", "The crystal's relaxation began in space group P1 with 42 atoms in the primitive cell, and ended within 0.03 Å of the higher symmetry of space group P-1."]}, "run_times": {"this_property": ["r²SCAN+U relaxation in a fixed cell, 11 runs (84 atoms, 45 k-points, spin-polarised): from 7.1 min (1 step) to 63 min (10 steps) on 16 vCPUs, summing to 6.3 h.", "r²SCAN+U single point with band energies, 3 runs (84 atoms, 45 k-points, bands at 53 k-points, spin-polarised): 4.3 to 16 min each on 16 vCPUs, summing to 28 min.", "Together these used 108 vCPU-hours."]}}